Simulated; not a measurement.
{"film": "amorphous Ga–Zn oxide (Ga:Zn = 1:1)", "defect": "one added H", "method": "Plane-wave PAW DFT in VASP 6.6.1, with the potentials In_d, Ga_d_GW, Zn, O and H, at 450 eV, in a periodic amorphous cell of about 72 metal atoms, made self-consistent at the one k-point (¼, ¼, ¼). Each run begins with a rough one in PBEsol, which in a charged cell gives a BRMIX warning, as it starts from neutral atoms. Every run is a single point at a structure that r²SCAN relaxed in our DFT code, in a cell that a learned potential had quenched. A defect's structure is a minimum from a search about one site. It needn't be the lowest there, nor its charge the stable one. The cell has one defect for about 100 O, and a uniform background cancels any charge. Its O are matched to the perfect film's by the least movement, which also names any vacant site, and a distance from the defect is from the nearest of that site and its H. r²SCAN and LAK are meta-GGAs, and HSE06 is a screened hybrid. A quadrupole coupling, as NMR sees it, is C_Q = eQV_zz/h, where V_zz is the largest principal value in size of the electric field gradient at the nucleus, with the atoms at rest and no spin. η is that tensor's asymmetry, from 0 to 1, and near 1 the sign of C_Q means little. Q is 2.85783 for ²H, −25.58 for ¹⁷O, 772 for ¹¹⁵In, 107 for ⁷¹Ga and 122 for ⁶⁷Zn, in mb (Pyykkö, Mol. Phys. 116, 1328, 2018), the last good to 8%. The cores are frozen, so their polarisation is left out. The atoms described are any H, any hydroxyl's O, the nearest metal to any H on metal and, where electrons are trapped, the nearby metal or pair of metals whose spheres gain most s electrons in r²SCAN. Beside an H, those must also match the metals that hold the electrons in our DFT code. If that leaves no O or no metal, the most changed one is added, which is that within 4 Å whose 1s level the defect moves most, up or down. In, Ga and Zn count as bonded to O within 2.65, 2.35 and 2.5 Å, and to H within 2.45, 2.2 and 2.25, and H to O within 1.3.", "film's_making": "The film is modelled by 8 cubic, periodic and stoichiometric cells of 162 atoms, with no surface and no hydrogen of their own. A learned potential cooled each from a melt, at 10 K/ps from 1,900 to 700 K, at no pressure. r²SCAN relaxed the cells to zero pressure, though a cube keeps a shear stress of about 1 GPa, and aged them: it put a vacancy (neutral, and +2) or a proton at each O, or a hydride beside each metal atom, relaxed, undid that and relaxed again, and kept any form that was over 0.04 eV lower with no O–O or metal–metal bond. A wider search can still find lower ones. A sputtered or ALD film isn't made so, and its structure may differ.", "known_errors": "Against PySCF's r²SCAN with all electrons in 11 small molecules, the gradients at In, Ga and Zn were on average 10 to 12% too small with the usual potentials, and 2 to 4% with semicore ones, which free the next s and p shells. With either they were about 4% too small at O, and 3% too large at H. In four cells of amorphous InGaZnO₄, semicore potentials raised In's by 10%, Ga's by 9% and Zn's by 4%. No value here is corrected for that. In five defects' cells with the usual potentials, a cutoff of 600 eV or four k-points moved an element's in r²SCAN by under 1% on average. No larger cell was tried, and no second code has repeated a film.", "lab_check": "Against seven measured couplings of Zn, Ga and O in crystalline oxides and hydroxides, r²SCAN's median miss was 20%, which misses our bar of 15%, LAK's 20% and HSE06's 18%. r²SCAN's were 20 to 26% too small at three Ga, 43% at the one Zn, and up to 17% too large at three O. With semicore potentials, which we tried afterwards, its median miss was 18%. We found none at In or H, or in a film.", "series": "Quadrupole couplings: added H atoms in amorphous Ga–Zn oxide (Ga:Zn = 1:1)", "cell": {"name": "cell 1, site 151", "atoms_with_no_defect": "Ga36 Zn36 O90", "side_Å": 12.61, "film's_density_g/cm³": 5.17}, "charge": "−1", "hydrogen_is": "a hydroxyl", "atoms_within_4_Å_of_the_defect_or_described_below,_by_their_numbers_in_this_cell,_xyz_in_Å": "H 162: 0.00 0.00 0.00; O 119: 0.13 -0.94 0.28; O 107: -0.38 1.71 -0.21; Ga 20: 0.92 -1.83 -1.24; Ga 27: -2.01 1.37 0.65; Zn 39: -1.70 -1.86 0.26; O 123: -2.54 -0.06 -0.33; Ga 15: 2.28 -0.67 1.24; O 151: 1.97 1.21 1.47; O 113: 2.53 -0.97 -0.60; Ga 29: 1.02 2.60 0.59; O 98: -1.08 -2.48 -1.65; O 103: 0.82 -1.16 -2.96; Zn 58: -0.85 2.64 -1.94; O 134: -2.09 1.15 2.50; O 131: -1.15 0.68 -3.22; Zn 64: -1.48 -1.24 -3.16; Ga 8: 0.79 0.68 -3.56; O 99: -2.51 -2.13 2.07; O 102: -0.48 -3.75 1.08; O 143: 0.77 2.50 -3.00; O 149: 1.50 -3.58 -0.95; Ga 31: 2.40 -2.53 2.77", "about_this_form": ["Its H is bonded as at charge +1, and metals nearby trap the two further electrons. Except in Ga-rich films with no In, such forms nearly always lie over their site's form at +1 in HSE06, even with the Fermi level at the conduction edge.", "The film doesn't go back once this defect is undone, so its changes include a lasting rearrangement."], "nuclei": [{"nucleus": "²H of atom 162", "is": "a hydroxyl's H", "neighbours_(and_how_many_O_each_metal_has)": "nearest O at 0.988 and 1.76 Å; its O has Ga at 1.93 Å (5 O), Zn at 2.05 Å (5 O)", "C_Q_MHz": {"r²SCAN": 0.221, "LAK": 0.22, "HSE06": 0.222}, "η": {"r²SCAN": 0.05, "LAK": 0.05, "HSE06": 0.05}}, {"nucleus": "¹⁷O of atom 119", "is": "a hydroxyl's O", "neighbours_(and_how_many_O_each_metal_has)": "Ga at 1.93 Å (5 O), Zn at 2.05 Å (5 O); H at 0.988 Å", "from_the_defect_Å": 0.99, "in_the_perfect_film": "Ga at 1.83 Å (4 O), Ga at 1.92 Å (5 O), Zn at 1.93 Å (5 O)", "moved_from_there_Å": 0.29, "in_the_perfect_film_in_r²SCAN": {"C_Q_MHz": 5.17, "η": 0.71}, "C_Q_MHz": {"r²SCAN": -4.9, "LAK": -5.15, "HSE06": -4.96}, "η": {"r²SCAN": 0.43, "LAK": 0.44, "HSE06": 0.42}}, {"nucleus": "⁷¹Ga of atom 31", "is": "a metal with a share of the trapped electrons", "neighbours": "O at 1.88, 1.90 and 1.94 Å; nearest metal Ga at 2.41 Å", "from_the_defect_Å": 4.46, "in_the_perfect_film": "O at 1.83, 1.85, 1.86 and 1.87 Å; nearest metal Zn at 3.01 Å", "moved_from_there_Å": 0.36, "s_electrons_gained_in_r²SCAN": 0.1, "in_the_perfect_film_in_r²SCAN": {"C_Q_MHz": -14.0, "η": 0.65}, "C_Q_MHz": {"r²SCAN": -20.6, "LAK": -22.1, "HSE06": -21.4}, "η": {"r²SCAN": 0.45, "LAK": 0.43, "HSE06": 0.45}}, {"nucleus": "⁷¹Ga of atom 15", "is": "a metal with a share of the trapped electrons", "neighbours": "O at 1.88, 1.92 and 2.00 Å; nearest metal Ga at 2.41 Å", "from_the_defect_Å": 2.68, "in_the_perfect_film": "O at 1.83, 1.83, 1.84 and 1.85 Å; nearest metal Ga at 2.79 Å", "moved_from_there_Å": 0.6, "s_electrons_gained_in_r²SCAN": 0.08, "in_the_perfect_film_in_r²SCAN": {"C_Q_MHz": -16.4, "η": 0.72}, "C_Q_MHz": {"r²SCAN": -26.1, "LAK": -27.8, "HSE06": -27.2}, "η": {"r²SCAN": 0.67, "LAK": 0.65, "HSE06": 0.68}}], "other_atoms_within_4_Å": {"columns": "the atom (and its neighbours), its distance from the defect in Å, C_Q in MHz in the perfect film in r²SCAN, the same here in r²SCAN, LAK and HSE06, and η here in r²SCAN", "rows": ["O 107 (Ga2Zn) 1.76 4.86 -3.68 -3.50 -3.82 0.86", "Ga 20 (5 O) 2.40 -11.3 -10.5 -10.8 -11.0 0.82", "Ga 27 (4 O) 2.52 20.5 -19.2 -19.2 -20.1 1.00", "Zn 39 (5 O) 2.54 15.8 -15.5 -15.9 -16.2 0.74", "O 123 (Ga2Zn) 2.57 6.08 5.78 5.43 5.95 0.80", "O 151 (Ga2Zn2) 2.74 2.09 -2.91 -2.72 -3.06 0.77", "O 113 (Ga3) 2.78 5.28 5.29 4.91 5.55 0.30", "Ga 29 (4 O) 2.85 18.9 15.7 15.7 16.4 0.17", "O 98 (Ga2Zn2) 3.17 -3.47 -3.26 -3.10 -3.37 0.47", "O 103 (Ga2Zn2) 3.28 4.32 4.65 4.48 4.74 0.46", "Zn 58 (5 O) 3.38 -9.8 -12.3 -12.6 -12.7 0.53", "O 134 (Ga2Zn) 3.46 4.23 4.16 3.83 4.35 0.35", "O 131 (Ga2Zn2) 3.48 -4.27 -4.15 -4.02 -4.29 0.87", "Zn 64 (5 O) 3.71 13.8 13.3 13.4 13.3 0.79", "Ga 8 (5 O) 3.71 13.4 15.3 15.3 15.8 0.64", "O 99 (Zn4) 3.89 1.50 1.58 1.49 1.64 0.95", "O 102 (GaZn3) 3.93 3.78 3.38 -3.22 3.48 0.99", "O 143 (GaZn3) 3.98 1.94 2.19 2.10 2.24 0.23", "O 149 (Ga2Zn) 3.99 5.44 5.66 5.30 5.82 0.53"]}, "run_times": ["r²SCAN ground state, with core levels and field gradients, in VASP, 2 runs (162 to 163 atoms): 520 to 800 s each on 16 vCPUs (AMD EPYC).", "LAK ground state, with core levels and field gradients, in VASP (163 atoms): 1,249 s on 16 vCPUs (Intel Xeon).", "HSE06 ground state, with core levels and field gradients, in VASP (163 atoms): 2,923 s on 16 vCPUs (AMD EPYC)."]}